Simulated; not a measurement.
{"property": "migration barrier, by several methods", "host": "BAs", "host_structure": "zinc-blende", "defect": "interstitial Mo", "charge": 0, "unpaired_electrons": 0, "definition": "The highest point of the lowest path that was found on which the guest can travel without end in at least one direction, counted from the defect's lowest form (a form is a relaxed local minimum), at a fixed charge and spin. As for diffusion in equilibrium, the path needn't pass through that form, though a guest that starts there has to get out of it first. The guest may take a host atom's site while that atom stays beside it (within 3.3 Å for the lowest form, unless the path has a lower one, and about 4.7 Å on the way, or 0.3 Å more in the larger cell). It leaves out the energy to form the defect, and any trapping at others. That path is r²SCAN's, for travel in all three dimensions. A rough first look in r²SCAN tried the charges +4, +3, +2, +1 and 0. This one was taken as the lowest of those over part of the gap. It needn't be the stable one at a given Fermi level.", "in_every_method": "The structures are r²SCAN's, in fixed supercells on the host's r²SCAN lattice, and the other methods' values are at those. A method shares the doubts of those that it builds on. There is no zero-point, thermal or spin–orbit term, and the two functionals have no added dispersion term. The values are for supercells with no spin polarisation, and a state with opposite moments on two parts of the defect can be lower.", "check_against_measurements": "Only the two functionals were set against measurements of anything like this defect. The search can miss a lower form or path, which no later method would mend, and a measured barrier can include trapping or be along a harder direction.", "methods": [{"method": "r²SCAN", "program": "dft", "how": "Plane-wave PAW DFT, on the host's r²SCAN lattice, with the supercell fixed and all atoms free. Forms were relaxed from many starts and joined by climbing-image elastic bands, in r²SCAN at 420 eV, in 64 sites with 2×2×2 k-points. The search then went on from its low forms and hops in 216 sites with one mean-value k-point. In all it took 91 relaxations and 61 bands in r²SCAN. r²SCAN's barrier is from single points on the deciding structures, at 520 eV with 2×2×2 k-points. Those runs were made earlier, and aren't among the times below.", "known_error": "It missed 10 loosely measured barriers of interstitials, most in nitrides, by 0.43 eV on average (at worst 1.15 too low).", "doubts": ["Some of these results are doubtful; see the notes after them."], "barrier_eV": 3.54, "notes_on_the_results": {"doubts": ["In r²SCAN the search met a form with two or more host atoms on other elements' sites, 2.7 eV under the path's top. It doesn't follow such forms, and a path through them could be lower."]}}, {"method": "HSE06", "program": "dft", "how": "r²SCAN's value, plus the change from r²SCAN to HSE06 in self-consistent single points, in 64 sites at 520 eV with 2×2×2 k-points.", "known_error": "With its own structures it did about as well as r²SCAN on those.", "doubts": ["Some of these results are doubtful; see the notes after them."], "barrier_eV": 3.69, "notes_on_the_results": {"doubts": ["r²SCAN's value in the smaller cell, where this and the later corrections are taken, differs from the larger cell's by 0.26 eV."]}}, {"method": "RPA+ on r²SCAN's orbitals", "program": "dft", "how": "r²SCAN's value, plus the change from r²SCAN to exact exchange with random-phase correlation and a local short-range correction, evaluated once on r²SCAN's orbitals. That is for the whole cell of 64 sites at 500 eV, without the cores' correlation, at the one k-point (½, ½, 0).", "known_error": "It wasn't checked on this sort of defect, and was no nearer than r²SCAN to other guests' measured barriers. Another k-point moved its change by up to 0.24 eV in a test with a small gap, and by 0.03 or less in four others.", "barrier_eV": 3.55, "each_run_with_its_scf": ["18.2 minutes on 32 vCPUs, with 18 GiB", "15.2 minutes on 32 vCPUs, with 18 GiB"]}, {"method": "RPA+ on HSE06's orbitals", "program": "dft", "how": "HSE06's value, plus the change from HSE06 to exact exchange with random-phase correlation and a local short-range correction, evaluated once on HSE06's orbitals. That is for the whole cell of 64 sites at 500 eV, without the cores' correlation, at the one k-point (½, ½, 0).", "known_error": "It wasn't checked on this sort of defect, and was no nearer than r²SCAN to other guests' measured barriers. Other k-points moved its change by up to 0.05 eV in five hops in Si and Ge.", "barrier_eV": 3.61, "each_run_with_its_scf": ["14.0 minutes on 32 vCPUs, with 22 GiB", "26.8 minutes on 32 vCPUs, with 22 GiB"]}, {"method": "CCSD(T) embedded in RPA+", "program": "dft", "how": "The value in RPA+ on HSE06's orbitals, plus the change when coupled cluster with singles, doubles and perturbative triples replaces it for 86 electrons on and around 1 Mo, 6 B and 4 As, in the same cell and at the same k-point. It keeps about 8 to 11 virtual natural orbitals for each occupied one, with an MP2 correction for more. The rest of the crystal stays in RPA+.", "known_error": "It wasn't checked on this sort of defect, and was no nearer than r²SCAN to other guests' measured barriers. A larger region or more virtual orbitals moved it by up to 0.03 eV in five simple closed-shell hops.", "doubts": ["Some of these results are doubtful; see the notes after them."], "barrier_eV": 3.64, "each_run_with_its_scf_and_rpa": ["139.8 minutes on 60 vCPUs, with 51 GiB", "82.5 minutes on 60 vCPUs, with 51 GiB"], "notes_on_the_results": {"doubts": ["The region's orbitals weren't clearly set apart from the rest in both structures, so the two regions may not be alike."]}}], "warnings_in_those_runs": {"correlation_precision": "With these settings, the correlated method runs partly below double precision."}, "structures": {"about": "r²SCAN's places in the smaller cell, in Å, of the atoms near the change, at the minimum and then at the saddle, where like atoms are paired by nearness. The saddle needn't lie beside the minimum, so the arrows needn't show a single hop, and an atom's periodic image may be nearer to the guest than the place that is shown. A star marks CCSD(T)'s region.", "unit_cell_ang": [[4.784, 0.0, 0.0], [0.0, 4.784, 0.0], [0.0, 0.0, 4.784]], "supercell_ang": [[0.0, 0.0, 9.568], [9.568, 0.0, 0.0], [0.0, 9.568, 0.0]], "atoms": ["Mo* 0.00 0.00 0.00 → 0.61 -0.57 -0.73", "B* 1.24 -1.24 -1.24 → 2.44 0.25 -1.16", "As* 2.55 0.00 0.00 → 2.46 -0.05 0.72", "B* 3.62 1.22 -1.22 → 3.64 1.26 -1.51", "B* 3.62 -1.22 1.22 → 3.72 -1.35 1.43", "B* 1.24 1.24 1.24 → 1.15 1.25 1.43", "As* 2.41 -2.41 -2.41 → 2.25 -2.23 -2.28", "B* -1.24 1.24 -1.24 → -1.16 1.18 -1.27", "B* -1.24 -1.24 1.24 → -1.18 -1.24 1.21", "As* 0.00 0.00 -2.55 → -0.08 0.20 -2.80", "As* 0.00 -2.55 0.00 → -0.02 -2.65 0.16", "As -2.55 0.00 0.00 → -2.38 -0.04 -0.04", "As 0.00 2.55 0.00 → 0.07 2.36 -0.02", "As 0.00 0.00 2.55 → -0.05 -0.01 2.48", "As 2.40 2.40 -2.39 → 2.41 2.49 -2.53", "As 4.78 0.00 -2.41 → 4.84 0.00 -2.50", "As 4.78 0.00 2.41 → 4.86 -0.02 2.45", "As 2.40 -2.40 2.40 → 2.42 -2.49 2.48", "B 3.59 -1.19 -3.59 → 3.55 -1.19 -3.58", "As 2.41 2.41 2.41 → 2.40 2.47 2.49", "B 1.22 1.22 -3.62 → 1.22 1.34 -3.78", "As 4.78 2.41 0.00 → 4.73 2.33 -0.06", "As 4.78 -2.41 0.00 → 4.78 -2.39 0.01"]}, "run_times": ["r²SCAN single point, in the DFT code, 2 runs (65 atoms): 23 to 25 s each on 16 vCPUs (AMD EPYC).", "HSE06 single point, in the DFT code, 2 runs (65 atoms): 80 to 86 s each on 16 vCPUs (AMD EPYC).", "RPA+ single point on r²SCAN's orbitals, in the DFT code, 2 runs (65 atoms): 915 to 1,094 s each on 32 vCPUs (AMD EPYC, Intel Xeon).", "RPA+ single point on HSE06's orbitals, in the DFT code, 2 runs (65 atoms): 843 to 1,606 s each on 32 vCPUs (AMD EPYC, Intel Xeon).", "CCSD(T) within RPA+ single point on HSE06's orbitals, in the DFT code, 2 runs (65 atoms): 4,950 to 8,388 s each on 60 vCPUs (Intel Xeon)."]}